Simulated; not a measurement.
{"formula": "Sr2CdO2I2", "space_group": "P2_1/c", "property": "relaxed structure and formation energy", "method": {"name": "r²SCAN+rVV10", "program": "dft"}, "notes": ["A learned potential took the relaxation's first steps, and DFT finished it. No distortion of lower symmetry was looked for, except any that an order of spins or orbitals brings, so the crystal may be unstable against one.", "The values with spin–orbit coupling rest on a further run, with no atom moved. All the others leave it out.", "The hull is built from a list of measured and predicted phases of these elements, in the same method. Most of those were relaxed by a learned potential and then loosely by DFT, which in a few left the potential's cell as it was.", "The gap in r²SCAN+rVV10 is typically 20 to 30% too narrow, by our tests."], "values": {"formation_energy_eV_per_atom": -2.099, "energy_above_hull_meV_per_atom": 38, "cohesive_energy_eV_per_atom": 4.07, "band_gap_eV": 3.42, "gap_is_direct": false, "least_direct_gap_eV": 3.48, "density_g_per_cm3": 5.43, "volume_Å3_per_atom": 25.03, "magnetic_order": "none", "formation_energy_with_spin_orbit_eV_per_atom": -2.09, "band_gap_with_spin_orbit_eV": 3.38, "least_direct_gap_with_spin_orbit_eV": 3.45, "dimensions_of_bonding": 3, "is_polar": false, "nearest_neighbours_Å": {"Cd–O": 2.09, "Sr–O": 2.46, "Cd–I": 3.1}, "neighbours": {"Sr": "3 O (1 at 2.46, 1 at 2.49 and 1 at 2.51 Å), 4 I at 3.30 to 3.69 Å, 1 Sr at 3.67 Å and 3 Cd (1 at 3.71, 1 at 3.74 and 1 at 3.77 Å) [1 more I at 4.04 Å]", "Cd": "2 O at 2.09 Å (180° apart) and 4 I (2 at 3.10 and 2 at 3.24 Å) [CdO₂I₄ octahedron, angles 85 to 95°]", "O": "1 Cd at 2.09 Å and 3 Sr (1 at 2.46, 1 at 2.49 and 1 at 2.51 Å)", "I": "2 Cd at 3.10 and 3.24 Å and 4 Sr at 3.30 to 3.69 Å"}, "lowest_mixture_of_other_formulas": [{"formula": "Sr2OI2", "space_group": "Ibam", "share_of_atoms": 0.714, "formation_energy_eV_per_atom": -2.426, "structure_is_from": "the Materials Project"}, {"formula": "CdO", "space_group": "Fm-3m", "share_of_atoms": 0.286, "formation_energy_eV_per_atom": -1.313, "structure_is_from": "the Materials Project"}], "energy_above_that_mixture_meV_per_atom": 9}, "structure": {"cell": {"a": 6.514, "b": 7.352, "c": 8.052, "beta": 114.65}, "sites": [["Sr", "4e", 0.387, 0.1378, 0.7913], ["Cd", "2a", 0, 0, 0], ["O", "4e", 0.3241, 0.1042, 0.0711], ["I", "4e", 0.1917, 0.6273, 0.904]], "relaxed_in": "r²SCAN+rVV10", "before_relaxation": {"source": "a calculated one, made by putting other elements into a structure from the Materials Project or the Crystallography Open Database and relaxing it with the learned potential PET-OMat", "space_group": "P2_1/c", "cell": {"a": 6.594, "b": 7.679, "c": 8.012, "beta": 114.69}, "sites": [["Sr", "4e", 0.3924, 0.1371, 0.7899], ["Cd", "2a", 0, 0, 0], ["O", "4e", 0.325, 0.1029, 0.0714], ["I", "4e", 0.1885, 0.6335, 0.9092]]}}, "notes_on_the_results": {"notes": ["Through its 3 O and 4 I, Sr shares a face with 1 Cd, edges with 7 Sr and 2 Cd, and corners with 4 Sr and 4 Cd. Through its 2 O and 4 I, Cd shares faces with 2 Sr, edges with 4 Sr, and corners with 8 Sr and 4 Cd (Cd–I–Cd 119°).", "The formation energy is relative to fcc Sr (ferromagnetic in r²SCAN+rVV10, unlike the real metal; the moments lower that metal by about 8 meV per Sr atom), hcp Cd, O₂ molecules and solid I₂.", "The crystal lies 38 meV per atom above another structure of this formula, one built by analogy with a form of Sr₂HgO₂I₂, in space group C2/m. That structure has a formation energy of −2.137 eV per atom and 25.5 Å³ per atom, and is listed with 7 atoms in its primitive cell. On its own mesh of k-points, that structure's gap is 3.6 eV in r²SCAN+rVV10.", "No moments survive from a start with parallel spins.", "The band gap is indirect, from a point near k = (0.3, 0, −0.04) to Γ. The least direct gap lies at Γ. Here k is in the reciprocal axes of the conventional cell."], "on_the_method": {"known_error": "On compounds with a large volume per atom in our tests, it missed measured formation enthalpies by 0.06 eV per atom and volumes by 1.7% on average. Its competing phases and elements may have used any of our builds. Put on one zero, their energies agreed within 0.13 meV per atom in nine of ten, but about one magnetic run in fifty ended in another state."}}, "run_times": {"relaxation_and_ground_state": ["The learned potential PET-MAD, first guess at the structure, which DFT may not use (14 atoms): 9 s on 4 vCPUs (AMD EPYC).", "r²SCAN+rVV10 single point, 2 runs (14 atoms): 29 s (20 k-points) and 33 s (30 k-points, spin-polarised) on 4 vCPUs (Intel Xeon).", "r²SCAN+rVV10 single point (14 atoms, 120 k-points): 11 s on 16 vCPUs (Intel Xeon).", "r²SCAN+rVV10 relaxation (14 atoms, 30 k-points, 6 steps): 9 s on 16 vCPUs (Intel Xeon).", "r²SCAN+rVV10 single point with band energies, 2 runs (14 atoms, 30 k-points): 11 s (bands at 76 k-points) and 14 s (bands at 21 k-points) on 16 vCPUs (Intel Xeon).", "r²SCAN+rVV10+SOC single point with band energies (14 atoms, 20 k-points, bands at 12 k-points): 26 s on 16 vCPUs (Intel Xeon).", "Together these used 24 vCPU-minutes."]}}